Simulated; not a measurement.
{"formula": "Mg3Mn3O4(BO3)2", "space_group": "P1", "property": "effective masses", "method": {"name": "r²SCAN+U without spin–orbit coupling or phonons, as the bare bands' conductivity masses, averaged over each edge's carriers at 300 K", "program": "The DFT code and BoltzTraP2 26.3.1"}, "notes": ["A carrier's mass is the harmonic mean over directions.", "The distance to the next band is the least at one k-point, among the states within 0.1 eV of the edge.", "A density-of-states mass is that of one band with both spins which would hold as many carriers.", "The moments are held in their order, which a real crystal may have lost at 300 K. Another order, even of nearly the same energy, can halve or double a heavy mass.", "Values are capped at 50 mₑ. A heavier mass is only rough, and the interpolation's noise can make it far too light.", "These masses can depend strongly on the U, and with the same U two codes differed by a quarter in one of our tests. Real carriers in such a crystal may hop as small polarons, which are left out.", "Coordinates of k are in the reciprocal axes of the conventional cell.", "The remaining notes are on the crystal's structure and ground state.", "The crystal's structure is within 0.1 Å of space group P-1.", "In our tests on oxides, the gap in r²SCAN with a U missed measured ones by 0.5 eV on average, and was about as often too wide as too narrow.", "r²SCAN+U can choose the wrong magnetic order, or give one to a crystal that really has none.", "With a U, an order of the d orbitals can distort a crystal far more than it really does."], "caution": "Some of these results are doubtful; see the notes after them.", "structure": {"cell": {"a": 5.485, "b": 6.008, "c": 10.708, "alpha": 90.37, "beta": 95.8, "gamma": 92.16}, "sites": [["Mg", "1a", 0, 0, 0], ["Mg", "1a", 0.0001, 0.5, 0.0006], ["Mg", "1a", 0.2015, 0.7557, 0.7771], ["Mg", "1a", 0.4967, 0.7464, 0.5022], ["Mg", "1a", 0.503, 0.2467, 0.4983], ["Mg", "1a", 0.7978, 0.246, 0.2232], ["Mn", "1a", 0.0002, 0.4961, 0.5012], ["Mn", "1a", 0.2018, 0.2554, 0.7711], ["Mn", "1a", 0.4995, 0.4992, 0.9997], ["Mn", "1a", 0.5002, 0.9996, 0.0002], ["Mn", "1a", 0.8, 0.7475, 0.2299], ["Mn", "1a", 0.9996, 0.9963, 0.4992], ["B", "1a", 0.3004, 0.999, 0.2591], ["B", "1a", 0.3009, 0.4901, 0.259], ["B", "1a", 0.6991, 0.9991, 0.7411], ["B", "1a", 0.7, 0.508, 0.7416], ["O", "1a", 0.0687, 0.0084, 0.1961], ["O", "1a", 0.0687, 0.4927, 0.1961], ["O", "1a", 0.1746, 0.7491, 0.5895], ["O", "1a", 0.1764, 0.2488, 0.5821], ["O", "1a", 0.2509, 0.2699, 0.975], ["O", "1a", 0.2508, 0.7706, 0.9741], ["O", "1a", 0.3335, 0.991, 0.3874], ["O", "1a", 0.3351, 0.4939, 0.3874], ["O", "1a", 0.4922, 0.0025, 0.8077], ["O", "1a", 0.4934, 0.5182, 0.8078], ["O", "1a", 0.507, 0.9991, 0.1927], ["O", "1a", 0.5076, 0.4838, 0.1924], ["O", "1a", 0.6655, 0.0021, 0.6127], ["O", "1a", 0.6655, 0.4992, 0.6133], ["O", "1a", 0.7483, 0.7289, 0.0265], ["O", "1a", 0.7491, 0.2291, 0.0261], ["O", "1a", 0.8232, 0.7425, 0.4183], ["O", "1a", 0.8252, 0.2443, 0.4109], ["O", "1a", 0.9307, 0.9912, 0.8041], ["O", "1a", 0.9321, 0.5069, 0.8047]], "relaxed_in": "r²SCAN+U (U = 1.7 eV on Mn)", "starting_structure": "a calculated one from the Materials Project"}, "values": {"electron_mass_mₑ": 6.1, "electron_masses_by_direction_mₑ": {"at 7° from b": 4.0, "at 20° from a": 5.6, "at 18° from the normal to the ab plane": 17}, "electron_density_of_states_mass_mₑ": 4.9, "effective_density_of_conduction_states_at_300_K_per_cm3": 2.8e+20, "conduction_bottom_at": "zone-boundary point k = (0.5, −0.5, 0)", "distance_to_the_next_conduction_band_of_its_spin_eV": 0.2, "distance_to_the_conduction_bottom_of_the_other_spin_eV": 0.0, "hole_mass_mₑ": 5.6, "hole_masses_by_direction_mₑ": {"along a": 2.4, "normal to the ac plane": 8.6, "normal to the ab plane": "over 50"}, "hole_density_of_states_mass_mₑ": 5.2, "effective_density_of_valence_states_at_300_K_per_cm3": 3e+20, "valence_top_at": "zone-boundary point k = (−0.5, 0.5, 0.5)", "distance_to_the_next_valence_band_of_its_spin_eV": 0.56, "distance_to_the_valence_top_of_the_other_spin_eV": 0.01}, "ground_state": {"method": "r²SCAN+U", "program": "dft", "energy_above_hull_meV_per_atom": 10, "magnetic_order": "ferrimagnetic"}, "notes_on_the_results": {"notes": ["The valence band comes within 0.02 eV of its top at the zone-boundary point k = (0.5, −0.5, 0) too.", "Holes, whose edge lies at the zone-boundary point k = (−0.5, 0.5, 0.5): 2.44 mₑ along a, 8.64 normal to the ac plane and 66 normal to the ab plane, with a harmonic mean of 5.55. Their band comes within 0.02 eV of that edge at the zone-boundary point k = (0.5, −0.5, 0), where the gap counts as direct. Their density-of-states mass, that of one band with both spins which would hold as many carriers as all their valleys do, is 5.17 mₑ. At the edge's own wavevector, the next band of its spin lies 0.71 eV lower. Among the states within 0.1 eV of the edge, that vertical distance falls to about 0.56 eV. The other spin's edge lies about 0.01 eV lower.", "The gap of these bands, 0.84 eV, is well under HSE06's, 2.04, but HSE06 can overstate the gaps of such compounds, so either may be the nearer.", "The remaining notes are on the crystal's structure and ground state.", "The crystal's relaxation began in space group P2_1/m with 36 atoms in the primitive cell, and didn't keep that symmetry.", "Its opposed Mn moments are equal, as in an antiferromagnet, and it counts as ferrimagnetic only because no symmetry relates their sites."], "on_the_method": {"known_error": "We have no test on magnets or on bands as narrow as its electrons' and holes', whose masses depend strongly on the functional and the U, and whose real carriers often hop as small polarons."}}, "run_times": {"this_property": ["r²SCAN+U single point with band energies, 4 runs (36 atoms, 108 k-points, spin-polarised): from 99 s (bands at 82 k-points) to 5.1 min (bands at 320 k-points) on 16 vCPUs (AMD EPYC), summing to 14 min.", "BoltzTraP2, band interpolation and Boltzmann transport (36 atoms, 8 bands, 332 irreducible k-points): 3 s on 4 vCPUs (Intel Xeon).", "Together these used 3.8 vCPU-hours."]}}